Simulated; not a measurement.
{"formula": "CaAlTeO6", "space_group": "P-31c", "property": "magnetic moments under pressure", "method": {"name": "r²SCAN, from cells of slightly less and more volume with the shape and atoms relaxed, at 0 K", "program": "dft", "known_error": "In our tests of r²SCAN on three strongly magnetic metals, the net moment's fall with pressure was within 12% of the measured one in two of them, but three times too small in YFe₂, and in 29 crystals whose d ln m/d ln V was 1 or more, another meta-GGA found no magnetic order in half, and typically differed by a factor of two in the rest."}, "notes": ["The values leave out spin–orbit coupling.", "The remaining notes are on the crystal's structure and ground state.", "Without a U, r²SCAN can turn an insulating oxide or halide with moments into a metal.", "r²SCAN can give a metal moments that are too large, or that the real one lacks, and can choose the wrong order."], "structure": {"cell": {"a": 5.073, "c": 9.941}, "sites": [["Ca", "2b", 0, 0, 0], ["Al", "2c", "1/3", "2/3", 0.25], ["Te", "2d", "2/3", "1/3", 0.25], ["O", "12i", 0.002, 0.369, 0.1454]], "relaxed_in": "r²SCAN", "starting_structure": "a calculated one from the Alexandria database"}, "values": {"log_moment_slope_with_log_volume": 0.08, "hydrostatic_bulk_modulus_GPa": 101}, "ground_state": {"method": "r²SCAN", "program": "dft", "energy_above_hull_meV_per_atom": 138, "magnetic_order": "ferromagnetic"}, "notes_on_the_results": {"notes": ["With 2% less and more volume (steps of 0.02 in ln V), and the shape and atoms relaxed, in the same magnetic order, the pressure changes by +2.11 and −1.93 GPa, which is a bulk modulus of 101 GPa. Each 1% of volume changes a by 0.15% and c by 0.69%.", "The integral of the spin density's size, which is 0.12 μB per atom, changes by −0.16% when squeezed and by +0.16% when stretched, so d ln m/d ln V is 0.08. The net moment doesn't change."]}, "run_times": {"this_property": ["r²SCAN relaxation in a fixed cell, 5 runs (18 atoms, 500 k-points, spin-polarised): from 16 s (2 steps) to 26 s (3 steps) on 16 vCPUs (AMD EPYC), summing to 99 s."]}}